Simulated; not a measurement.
{"formula": "Ag3Sc(AsO4)2", "space_group": "C2/m", "property": "elastic stiffness", "method": {"name": "r²SCAN, from the stresses under strains of about 1% with the atoms relaxed, at 0 K", "program": "dft", "known_error": "In our tests of r²SCAN on semiconductors and insulators without moments, the bulk modulus was typically 6% from the measured one (167 crystals), and the shear modulus 4%, mostly too high (57)."}, "notes": ["The constants are the independent ones, in Voigt's notation, with x along a and y in the plane of a and b.", "The first three moduli are a polycrystal's, as Hill's means of Reuss's and Voigt's bounds, and they give the sound speeds and the Debye temperature. The hydrostatic bulk modulus is a single crystal's, in the limit of zero pressure. The minimum conductivity is Cahill's estimate of what vibrations alone would carry in the same solid fully disordered, at high temperature, and isn't the crystal's.", "An elastically stable crystal can still have unstable vibrations.", "The remaining notes are on the crystal's structure and ground state.", "r²SCAN puts Cu's and Ag's filled d levels too high, so such a compound's gap is typically 0.8 to 1.5 eV too narrow, and can close."], "caution": "Some of these results are doubtful; see the notes after them.", "structure": {"cell": {"a": 9.068, "b": 5.736, "c": 7.207, "beta": 94.28}, "sites": [["Ag", "2a", 0, 0, 0], ["Ag", "4i", 0.3265, 0, 0.8006], ["Sc", "2c", 0, 0, 0.5], ["As", "4i", 0.3407, 0, 0.2904], ["O", "4i", 0.2281, 0, 0.4659], ["O", "4i", 0.2403, 0, 0.0852], ["O", "8j", 0.0442, 0.2647, 0.7003]], "relaxed_in": "r²SCAN", "starting_structure": "a calculated one, made by putting other elements into a structure from the Materials Project or the Crystallography Open Database and relaxing it with the learned potential PET-OMat"}, "values": {"bulk_modulus_GPa": 99.3, "shear_modulus_GPa": 18.5, "young_modulus_GPa": 52.3, "poisson_ratio": 0.41, "elastically_stable": true, "elastic_constants_GPa": {"C11": 157, "C12": 67.3, "C13": 96.6, "C22": 159, "C23": 64.4, "C33": 131, "C44": 13.6, "C55": 22.6, "C66": 20.1, "C15": 9.0, "C25": 8.1, "C35": -0.2, "C46": 13.1}, "density_g_per_cm3": 5.74, "hydrostatic_bulk_modulus_GPa": 98.2, "bulk_modulus_bounds_GPa": [98.2, 100], "shear_modulus_bounds_GPa": [11.1, 25.9], "universal_anisotropy_index": 6.6, "bulk_over_shear_modulus": 5.37, "young_moduli_along_x_y_z_GPa": [80.5, 121, 66.1], "linear_compressibilities_along_x_y_z_per_TPa": [2.44, 3.78, 3.97], "longitudinal_sound_speed_km_per_s": 4.65, "transverse_sound_speed_km_per_s": 1.8, "mean_sound_speed_km_per_s": 2.04, "debye_temperature_K": 255, "minimum_lattice_thermal_conductivity_W_per_m_K": 0.81}, "ground_state": {"method": "r²SCAN", "program": "dft", "energy_above_hull_meV_per_atom": 17, "magnetic_order": "none"}, "notes_on_the_results": {"notes": ["The crystal is so anisotropic that its polycrystal's shear modulus, and what follows from that, is only a rough guide."]}, "run_times": {"this_property": ["r²SCAN relaxation in a fixed cell for the elastic constants, 9 runs (14 atoms, 100 k-points): from 9 s (2 steps) to 27 s (7 steps) on 16 vCPUs (AMD EPYC), summing to 2.6 min."]}}